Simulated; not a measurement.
{"formula": "Sc6PtSn2", "space_group": "P-62m", "property": "Bader charges", "method": {"name": "r²SCAN, with Bader's analysis of the density", "program": "our DFT code", "known_error": "In our tests on over 100 crystals, our DFT code's and VASP's mean charges of an element differed by 0.01 e in the median, and by about 0.3 e at most, in perchlorates, where our DFT code's match a calculation with all the electrons."}, "notes": ["A Bader charge is not an oxidation state: in a salt it's usually smaller, and in an alloy it also counts how the atoms share the space.", "Our own script averages the atoms' charges, and gives any maximum of the density on a bond between two like atoms of a non-metal or metalloid to those atoms.", "Electrons between the atoms, as in an electride, count as an atom's unless the density has a maximum there.", "The values leave out spin–orbit coupling.", "The remaining notes are on the crystal's structure and ground state.", "r²SCAN can give a metal moments that are too large, or that the real one lacks, and can choose the wrong order."], "structure": {"cell": {"a": 7.878, "c": 3.804}, "sites": [["Sc", "3f", 0.3957, 0, 0], ["Sc", "3g", 0.7544, 0, 0.5], ["Pt", "1a", 0, 0, 0], ["Sn", "2d", "1/3", "2/3", 0.5]], "relaxed_in": "r²SCAN", "starting_structure": "a calculated one from the Alexandria database"}, "values": {"mean_charges_e": {"Sc": 1.37, "Pt": -3.51, "Sn": -2.36}, "mean_basin_volumes_Å3": {"Sc": 13.8, "Pt": 40.0, "Sn": 40.9}}, "ground_state": {"method": "r²SCAN", "program": "our DFT code", "energy_above_hull_meV_per_atom": 26, "magnetic_order": "ferromagnetic"}, "run_times": {"this_property": ["Our DFT code, r²SCAN single point with Bader charges (9 atoms, 624 k-points, spin-polarised): 1.7 min on 4 vCPUs (AMD EPYC)."]}}